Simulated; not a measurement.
{"formula": "Ca2MgZn2", "space_group": "Cmmm", "property": "optical response and colour of a metal", "method": {"name": "r²SCAN", "program": "dft", "known_error": "In our tests on 21 metals, its reflectance near 633 nm missed the measured one by 4 percentage points in the median, but by 19 to 28 in copper, TiN and AuAl₂, and in an earlier test by 38 in VN."}, "notes": ["The spectrum is that of independent particles, without local fields or spin–orbit coupling. The free electrons' damping isn't calculated, but taken as 0.1 eV. The transitions between bands are smeared by 0.1 eV, and their lifetimes, which would smooth peaks and dips, are left out.", "A reflectance is a flat surface's at normal incidence, and the colour is that of its mirror reflection in daylight. They and ε are means over polarisations. The film is free-standing and has that mean ε, and the sunlight is AM1.5G. The sphere is far smaller than the wavelength, and a value for a range is a mean over photon energy.", "The lowest plasmon is taken as the first energy at which ε₁ rises through zero with an ε₂ under 2, or under 5 if that zero is sharp. The strongest peak of energy loss can lie far higher. Over 8 eV ε₁ often grazes zero, so the plasmon can be many eV wide, and another zero could have counted. Its energy hasn't been tested against measurement."], "structure": {"cell": {"a": 4.302, "b": 14.743, "c": 4.016}, "sites": [["Ca", "4i", 0, 0.1318, 0], ["Mg", "2c", 0.5, 0, 0.5], ["Zn", "4j", 0, 0.2987, 0.5]], "relaxed_in": "r²SCAN", "starting_structure": "a calculated one from the Alexandria database"}, "values": {"unscreened_plasma_energy_of_free_electrons_eV": 5.06, "least_unscreened_plasma_energy_over_polarisations_eV": 3.74, "polarisation_of_plasmon_and_onset": "along a", "lowest_plasmon_eV": 10.79, "interband_onset_eV": null, "reflectance_percent": {"450 nm": 58, "550 nm": 70, "633 nm": 69, "650 nm": 70}, "permittivity_at_633_nm": {"ε1": -9.3, "ε2": 9.5}, "interband_ε2": {"0.5 eV": 76, "0.75 eV": 61, "1 eV": 21, "1.25 eV": 14, "1.5 eV": 11, "2 eV": 9.4, "3 eV": 4.8, "5 eV": 2.8}, "plasmonic_quality_−ε1/ε2_at_633_nm": 0.99, "colour_CIELAB": {"L*": 87, "a*": -4, "b*": 8, "C*": 9}, "sunlight_absorbed_by_an_opaque_piece_percent": 25, "daylight_through_a_10_nm_film_percent": 42, "width_of_hyperbolic_range_eV": 0.0, "absorption_of_a_small_sphere_in_water_um2_per_um3": {"400 to 700 nm": 35, "700 to 1350 nm": 4.5}, "mean_interband_ε2_from_800_to_2500_nm": 35}, "ground_state": {"method": "r²SCAN", "program": "dft", "energy_above_hull_meV_per_atom": 22, "magnetic_order": "none"}, "notes_on_the_results": {"notes": ["The free electrons' plasma energy is 5.06 eV (5.7 along a, 3.7 along b and 5.5 along c). The plasmon is given for light polarised along a, where the crystal conducts best. With the transitions between bands, the lowest plasmon lies at 10.79 eV, where that polarisation's ε₁ rises through zero and ε₂, with the free electrons' part, is 0.29.", "For light polarised along a, the ε₂ of the transitions between bands is already over 1 at 0.3 eV, the lowest energy that is looked at, so no onset is given. A clear window, in which it stays under 1 just above the plasmon, is looked for only where the plasmon lies under 5 eV.", "At 633 nm, by axis, ε is −8.4 + 9.8i along a, −12 + 4.8i along b and −7.4 + 14i along c. Depending on the polarisation, it reflects 64% along a, 82% along b and 61% along c, a contrast of 22 points by the unrounded values.", "Between 0.5 and 5 eV, a small sphere of it in water absorbs with its most prominent peak at 4.14 eV, where its cross-section for each volume is 126 μm² per μm³ and ε is −2.2 + 2.5i for the polarisation that absorbs most. The sphere's plasmon needs ε₁ near −3.5 and a small ε₂.", "The remaining notes are on the crystal's structure and ground state.", "Another structure of this formula, one from Alexandria in space group Immm, lies 10 meV per atom below the crystal."]}, "run_times": {"this_property": ["r²SCAN single point with independent-particle optics (5 atoms, 448 k-points, 112-point k-mesh for the optics, 76 bands, k·p interpolation between the k-points): 42 s on 4 vCPUs (AMD EPYC)."]}}